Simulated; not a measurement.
{"material": "amorphous Nb₆₁Si₂₆Zr₁₃ oxide", "nominal_atomic_percent": {"Nb": 18.46, "O": 69.74, "Si": 7.87, "Zr": 3.93}, "how_its_cells_were_made": "The learned potential PET-MAD-S 1.6 cooled 6 melts of about 99 atoms (starting temperature 3500 to 4400 K) at 77 to 97 K/ps, with its pressure corrected to DFT's, to 45% of their starting temperature, and then to 300 K in a few ps. VASP, in r²SCAN+rVV10 without spin, then relaxed each glass's atoms and volume at 0 K. Springs kept the hot anions from pairing. So fast a quench leaves more disorder than a real glass has, and the composition may really crystallise or unmix.", "cell": "Number 2 of 6. One cell's values scatter about the glass's.", "atoms_in_the_cell": {"Nb": 18, "O": 69, "Si": 8, "Zr": 4}, "structure": {"method": "A learned potential's quench, last relaxed in r²SCAN+rVV10 by our DFT code.", "cubic_cell_side_angstrom": 11.071, "positions_angstrom": {"Nb": [[3.76, 3.35, 7.5], [6.08, 2.19, 2.14], [1.28, 9.53, 8.54], [6.84, 7.22, 1.36], [4.27, 7.43, 3.33], [3.6, 8.29, 6.73], [8.15, 0.24, 3.07], [10.98, 5.43, 10.84], [8.3, 7.21, 7.07], [6.46, 2.92, 5.4], [2.83, 2.12, 4.15], [9.28, 8.64, 10.14], [6.39, 10.44, 6.08], [2.13, 2.45, 0.79], [4.78, 2.14, 10.23], [10.62, 2.89, 3.2], [4.35, 10.48, 2.07], [3.96, 8.74, 9.87]], "O": [[4.69, 3.93, 9.53], [10.38, 7.19, 10.81], [1.8, 9.49, 6.45], [7.32, 2.12, 3.67], [1.01, 3.54, 11.02], [6.4, 3.38, 0.65], [8.24, 10.22, 9.77], [3.61, 7.22, 5.21], [0.82, 5.35, 6.56], [5.95, 7.09, 4.25], [9.89, 1.15, 3.4], [3.74, 9.78, 0.48], [7.81, 1.25, 1.39], [3.61, 9.22, 3.32], [5.03, 1.12, 0.94], [8.24, 3.12, 8.91], [6.55, 6.17, 10.93], [5.51, 3.79, 6.78], [5.05, 6.06, 1.98], [8.2, 6.24, 5.23], [9.91, 4.16, 4.31], [8.12, 8.32, 0.62], [3.45, 3.2, 5.51], [1.95, 2.61, 7.5], [0.79, 8.37, 1.99], [0.91, 2.52, 5.03], [7.8, 6.19, 2.64], [6.76, 10.98, 7.8], [4.75, 9.62, 5.85], [6.47, 4.48, 4.22], [8.29, 7.52, 8.94], [0.71, 10.35, 4.13], [0.86, 5.56, 9.21], [4.66, 2.55, 3.35], [4.68, 7.7, 8.06], [9.2, 9.87, 2.56], [9.4, 4.6, 10.7], [3.09, 5.09, 7.85], [5.76, 1.17, 5.64], [9.05, 5.17, 7.31], [9.75, 3.15, 1.67], [10.61, 8.93, 8.69], [3.04, 0.72, 2.55], [1.95, 8.73, 10.06], [5.56, 8.52, 1.96], [4.4, 1.76, 8.39], [0.25, 6.7, 3.95], [0.47, 0.56, 6.57], [0.78, 0.78, 0.97], [1.55, 2.89, 2.72], [9.94, 7.61, 6.51], [3.91, 6.95, 10.52], [6.06, 0.0, 2.84], [7.24, 8.62, 6.54], [2.65, 6.64, 2.75], [0.58, 5.69, 1.56], [3.72, 3.51, 0.81], [10.41, 2.88, 7.28], [2.73, 0.57, 5.19], [1.98, 7.45, 7.72], [7.79, 10.65, 4.82], [3.35, 9.76, 8.34], [3.01, 1.45, 10.5], [9.88, 1.48, 10.39], [0.87, 0.13, 9.37], [6.53, 1.22, 9.98], [5.67, 9.69, 9.86], [10.44, 10.02, 0.15], [8.05, 2.93, 6.29]], "Si": [[1.38, 10.75, 5.53], [1.05, 6.88, 2.57], [1.66, 5.86, 7.83], [0.64, 2.2, 6.63], [10.99, 0.38, 10.67], [7.09, 5.96, 4.1], [8.95, 3.56, 7.55], [6.79, 10.78, 9.41]], "Zr": [[10.38, 5.83, 5.41], [8.47, 2.74, 10.88], [4.77, 5.29, 0.11], [0.09, 10.15, 2.26]]}}, "density": {"method": "The volume that VASP's r²SCAN+rVV10 gave after the learned potential's quench.", "known_error": "It was 4% from the measured density (root mean square) in 45 oxide glasses and dense films.", "g_per_cm3": 4.12}, "thermal_conductivity": {"method": "Calculated by the harmonic theory of Allen and Feldman, in r²SCAN+rVV10 without spin, by our plane-wave PAW DFT code. That relaxed the cell's atoms again at its volume, to 0.003 eV/Å, and found its force constants by perturbation theory, at 500 eV and Γ. They were interpolated to 4×4×4 wavevectors, with the long-ranged forces of the Born charges. A mode's diffusivity sums its couplings to the others by the heat flux, and we gave that sum's delta function a Gaussian's standard deviation of 1.2 meV, which is four spacings of the lower half of the modes. The modes have Bose–Einstein statistics, and the structure is frozen at every temperature. Anharmonicity, the long free paths of sound waves, any electrons' heat and a film's interfaces are left out.", "known_error": "It usually reads low, and it failed its check on films. For about 55 bulk oxide glasses at room temperature, it gave a median 0.8 of the measured value, and 0.65 to 1.1 for eight in ten. About a quarter of those were measured as diffusivities, which we multiplied by our own heat capacities. For 19 oxide and nitride films the median was 0.8 too, but that range was 0.5 to 1.6, and it predicted the changes between one laboratory's films no better than assuming none. In–Zn and In–Ga–Zn oxides read 0.45 to 0.75, and no oxide of Hf or Zr could be checked. Other temperatures are nearly unchecked, and the cold values can be much lower still, as Si₃N₄'s was at 100 K.", "at_300_k_w_per_m_k": 0.808, "along_x_y_and_z_at_300_k_w_per_m_k": [0.782, 0.722, 0.921], "by_temperature_w_per_m_k": {"100 K": 0.423, "150 K": 0.572, "200 K": 0.676, "250 K": 0.752, "300 K": 0.808, "400 K": 0.885, "500 K": 0.931, "600 K": 0.96}}, "dielectric_response": {"method": "Perturbation theory in r²SCAN+rVV10 by our DFT code, on a shifted 2×2×2 mesh, with the ions' part from the harmonic modes at Γ. One soft mode can dominate that part in a cell.", "known_error": "These weren't themselves checked against measurements. In 356 oxide cells both constants were a median 2% above those of a method in VASP, whose static constant erred by about 25% against measured oxides. That one was 1.6 to 1.8 times too high for five of nine films with much La or Zr, and only 0.4 to 0.6 of the four highest measured constants, those of Nb₂O₅, SrTa₂O₆, LaLuO₃ and a bismuth borate.", "electronic_dielectric_constant": 4.06, "static_dielectric_constant": 19.9, "mean_born_charges_e": {"Nb": 5.93, "O": -2.34, "Si": 4.1, "Zr": 5.46}}, "run_times": ["r²SCAN+rVV10 relaxation, perturbation theory with a field and Allen–Feldman sums in our DFT code (99 atoms): 529 s on 16 vCPUs (AMD EPYC)."]}